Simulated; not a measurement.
{"formula": "Ga4As3P", "space_group": "P-43m", "property": "point defect", "of": {"defect": "Nd on Ga's site"}, "method": {"name": "HSE06 supercell at one k-point, with the atoms held where r²SCAN left them after a search in PBEsol, and corrected for its size, with the 4f electrons of Nd held in the core, as many as Nd³⁺ has", "program": "VASP 6.6.1, with our DFT code for the band gap and the permittivities, and pydefect 0.10.1 for the correction", "known_error": "This sort of defect wasn't checked systematically, but donors' levels deeper than 0.1 eV were 0.3 eV from measured ones on average, and anion vacancies' 0.5 eV; any level at which the 4f shell of Nd gains or loses an electron is missing, and so is any charge that needs one."}, "notes": ["The 4f electrons of Nd are held in the core, so any band edge, level or trapping that they would bring is left out.", "An electron that might trap itself beside it wasn't sought. Only the nearest neighbours are listed, so longer bonds may be left out.", "The remaining notes are on the crystal's structure and ground state.", "The gap in r²SCAN is typically 20 to 30% too narrow, by our tests."], "structure": {"cell": {"a": 5.611}, "sites": [["Ga", "4e", 0.2457, 0.2457, 0.2457], ["As", "3c", 0, 0.5, 0.5], ["P", "1a", 0, 0, 0]], "relaxed_in": "r²SCAN", "starting_structure": "an ordered model of a disordered alloy, made by putting other elements into a structure from the Materials Project or the Crystallography Open Database and relaxing it with the learned potential PET-OMat"}, "values": {"host_band_gap_eV": 1.67, "stable_charges": [0], "transition_levels": []}, "ground_state": {"method": "r²SCAN", "program": "our DFT code", "energy_above_hull_meV_per_atom": 5, "magnetic_order": "none"}, "notes_on_the_results": {"notes": ["Charges from +2 to −4 were calculated, in a supercell of 48 atoms whose images lie 9.7 Å apart. There, at one mean-value k-point, away from Γ, VASP relaxed 26 defect structures with PBEsol, and then, with r²SCAN, the best at each charge that the defect held. A relaxation stops, often at its first step in the second functional, once it is predicted to gain under 4 meV more in the first or 8 meV in the second, and that gain is counted. One that runs out of steps may have up to 50 meV left. The size correction (after Kumagai and Oba) uses a static permittivity of 12.9.", "VASP then ran HSE06 on two of the defect's structures and on the perfect cell, with the atoms held. Those are the states that were stable in r²SCAN or might become so, and the hybrid hasn't tested any other charge. The valence-band top is the perfect cell's highest level, moved by r²SCAN's step from its k-point to the true top, and the gap of 1.7 eV is HSE06's by our DFT code.", "The defect is neutral at every Fermi level, with no level found in the gap. No positive state was found to be stable in the gap (though the crossing (+1/0) lies only 0.18 eV inside the valence band). No negative state was found to be stable in the gap.", "Counting from the valence-band top, the study from r²SCAN's energies, in the same gap, has no level in the gap.", "At a charge of 0, it has 1 P at 2.70 Å and 3 As at 2.74 to 3.07 Å, where Ga had 1 P at 2.39 Å and 3 As at 2.44 Å, and lies 0.8 Å off the site."]}, "run_times": {"this_property": ["Our DFT code, r²SCAN single point (8 atoms, 54 k-points): 6 s on 4 vCPUs (AMD EPYC).", "Our DFT code, HSE06 single point with band energies (8 atoms, 5×5×5 k-mesh, bands at 2 k-points): 35 s on 16 vCPUs (AMD EPYC).", "Our DFT code, r²SCAN single point with band energies (8 atoms, 5×5×5 k-mesh, bands at 4 k-points): 7 s on 4 vCPUs (AMD EPYC).", "Our DFT code, r²SCAN DFPT Γ-point phonons, permittivity and Born charges with their ground state (8 atoms, 128 k-points, 432-point k-mesh for the density and further k-points of its own for the field's response): 66 s on 16 vCPUs (AMD EPYC).", "pydefect, finite-size charge corrections, 31 runs: 2 to 3 s each on 4 vCPUs, summing to 67 s.", "Its runs, timed or not, include those on the perfect crystal, and the semilocal search for the defect's structures."]}}